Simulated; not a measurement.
{"defect": "interstitial O", "place": "0.9 Å into the amorphous HfO₂ from interface 2, the lower (001) face of Si under HfO₂", "stack": "HfO₂ on Si(001)", "series": ["interstitial O in a stack of HfO₂ on Si(001), by its depth at interface 2, the lower (001) face of Si under HfO₂"], "model": "The clean cell has 237 atoms and is 10.9 × 10.9 Å in the plane. It repeats 17 Å of Si and 14 Å of amorphous HfO₂, with no vacuum. The cell is a periodic stack of 17 Å of Si(001), at its own r²SCAN lattice in the plane, and 14 Å of amorphous HfO₂, of about 10.0 g/cm³. The channel's two faces have 24 Si–O and 4 Si–H bonds, and 2 Si–Si between their own atoms. The film has just enough oxygen to close every shell. The learned potentials NEP89 and PET-MAD melted the film and cooled it over about 160 ps, with restraints that kept the faces' chosen bonds, the layers and a small dipole, and kept it from crystallising. It was chosen from several such quenches for a clean gap and a weak field in the channel, in r²SCAN. r²SCAN made and undid 24 defects in it, to let it settle, and relaxed its atoms and its period. A real interface has many local structures, and this is only one model.", "method": "Plane-wave PAW DFT in our DFT code, with waves that fade out about a cutoff of 510 eV and end at 561, the one k-point (¼, ¼, ¼) and 0.01 eV of Gaussian smearing. The meta-GGA r²SCAN and the screened hybrid HSE06 each relaxed all the atoms, at a fixed lattice. The learned potential PET-MAD, which knows no charge, relaxed 158 starts near this site and proposed 20 forms. Rough neutral single points, and then the relaxed states' orbitals, suggested which charges could be stable with the Fermi level between about -1.6 and 2.7 eV on HSE06's scale below. No charge past ±4 was tried, nor past ±2 in a cell that differs from the clean one only by an O atom or an added H. r²SCAN relaxed the likeliest forms, and some that were built by rule, with the charge +2, +1, 0, −1 or −2. In each charge that it held, it also relaxed any new form among the lowest two that another learned potential found from those forms and 32 or more distortions. That search had two rounds, whose starts and forms are counted together, repeats included. The second had more and other distortions, and handed up to twice as many forms to r²SCAN. HSE06 relaxed the lowest of them and further starts, with the charge +1, 0, −1 or −2. Each charge's lowest state was then solved again, in every functional, with a free spin and a search for lower electronic states. A charge counts only if it stays at the defect. Its periodic images are removed by this study's own solution of Komsa and Pasquarello's model, with a Gaussian charge and a fitted dipole between layers of calculated permittivity, lined up at the far atoms. As a check, HSE06 relaxed each state again in a cell of twice the area, without that search. A layer's band edges are calculated apart, in the same functional on a k-mesh, and lined up by the potential at its inner atoms. They are the bulk material's, and lack a thin layer's confinement, though a monolayer's are those of the lone sheet. A crystal's have r²SCAN's shift from spin–orbit coupling, which nothing else has, and a glass's lie in the tails of its bands. No energy has vibrations or temperature.", "known_errors": "Against 10 measured levels of dangling bonds at Si and SiC under SiO₂, HSE06 was 0.58 eV off on average (28% of the gap). That failed our check, as it did no better between like cases than predicting no change. On Si its +1/0 levels were on average 0.31 eV too low (28%), and its 0/−1 levels 0.13 eV too high (12%). On SiC those of a C adatom over a second-layer C, which may not be the measured centre, were 2.01 eV too high (62%). Against 46 measured levels of main-group defects in bulk crystals, placed in the middle of such stacks' channels, HSE06 gave a value for 43, and was 0.13 eV off on average (7% of the gap). That missed our marks, but beat predicting no change between like cases. Against 24 measured levels of transition metals placed likewise, HSE06 was 0.18 eV off on average (13% of the gap). That passed our check. Against 9 measured levels in insulators, which are less surely assigned, HSE06 gave a value for 7, and was 0.54 eV off on average (8% of the insulator's calculated gap), mostly too low. That missed our marks, but beat predicting no change between like cases. Against 36 measured valence offsets at insulators, HSE06 was 0.73 eV off on average (36% of their size), mostly too low. That missed our marks, but beat predicting no change between like cases. HSE06's isotropic hyperfine couplings were a median of 22% from 9 measured ones. That missed our marks, but beat predicting no change between like cases. This stack's HSE06 barrier for holes from Si into amorphous HfO₂, as a mean over its interfaces, is 0.20 eV (8%) under the median of 6 laboratories' measurements, which span 0.6 eV. This stack's HSE06 barrier for electrons from the valence edge of Si into amorphous HfO₂, as a mean over its interfaces, is 0.07 eV (2%) under one laboratory's measurement. A 4×4 k-mesh moved r²SCAN's formation energies of seven defects by up to 0.03 eV (about 1%) in a stack on Si that is 12 Å wide, and a Si vacancy's by 0.18 eV (about 5%) in one of 11 Å. The search for forms had one round unless the method says two, and it can miss a lower one, above all in a glass. After one round, a harder search put some charge over 0.1 eV lower in r²SCAN in 18 of 70 random defects, by 0.55 eV on average (19% of those formation energies) and up to 1.3. After two, a third round did so in 8 of 50 others, by 0.47 eV on average (23% of those formation energies) and up to 1.0. A state with fewer than two unpaired electrons had our DFT code's light search for lower electronic states, and its standard one lowered none of 180 such states. In 139 defects, VASP's r²SCAN levels on the same structures differed by 0.02 eV on average (0.8% of the first layer's HSE06 gap).", "notes": ["In charge −1 the atoms ended in different forms in HSE06 and r²SCAN, so part of their difference is one of structure.", "In HSE06's charge −1 the defect's rebonding has left Si11 short of a bond, about 5 Å away and 2.0 Å into the Si from interface 2, the lower (001) face of Si under HfO₂. In charge −1 an unpaired electron is centred there. A carrier on such an atom counts as staying at the defect, but the place given and the model of the images don't follow it there. ", "In HSE06's charge 0 the added atom has pushed one of the stack's own over 2 Å away. The place given is the added atom's, and the trap may lie several Å from it.", "The defect may have further levels in its own layer's wider gap, since a charge whose orbital lies in the bands of Si can't be kept on it here.", "A level within about 1 eV of an edge of amorphous HfO₂ may be that of a carrier which the glass traps by itself, beside the defect.", "At a level outside the gap of Si, one of the two charges would in time give its carrier to those bands. It stays at the defect here, since this thin cell's gap is wider or its own atoms hold it."], "conventions": "Edges, levels and orbitals count from each functional's own valence edge of Si, where that layer comes nearest to the defect. A formation energy has the Fermi level there, and exchanges atoms with O₂ molecules. Atoms keep their numbers in the clean stack. The near atoms' places count from the defect's centre, with z across the layers. Each is at its periodic image nearest that, so a bond may cross the cell's edge. An IAO charge is an atom's charge in our DFT code's intrinsic atomic orbitals. A distortion includes any shift of whole layers against each other, which so small a cell can exaggerate.", "band_edges_eV": {"HSE06": {"Si": {"valence": 0.0, "conduction": 1.13}, "amorphous HfO₂": {"valence": -2.84, "conduction": 2.72}}, "HISS": {"Si": {"valence": 0.0, "conduction": 1.41}, "amorphous HfO₂": {"valence": -3.2, "conduction": 3.16}}, "TASK": {"Si": {"valence": 0.0, "conduction": 1.0}, "amorphous HfO₂": {"valence": -2.58, "conduction": 2.74}}, "r²SCAN": {"Si": {"valence": 0.0, "conduction": 0.76}, "amorphous HfO₂": {"valence": -2.31, "conduction": 2.13}}, "G₀W₀ from HSE06, in the bulk crystal, on HSE06's scale, with no like correction to the defect's levels": {"known_error": "G₀W₀'s edges aren't shown to be better than the hybrids'. It has no vertex terms or vibrations, its gap of Si is 1.41 eV, or 26% over the 1.12 measured at room temperature, and a start from r²SCAN made seven crystals' gaps 6 to 15% narrower.", "Si": {"valence": -0.55, "conduction": 0.86}}}, "lowest held charges as the Fermi level rises through the gap of Si": {"HSE06": ["0"], "HISS": ["0"], "TASK": ["0"], "r²SCAN": ["0"]}, "charge_transition_levels": [{"charges": "0/−1", "eV": {"HSE06": 3.29, "HISS": 3.69, "TASK": 3.19, "r²SCAN": 2.96}, "against Si": {"over the conduction edge": ["HSE06", "HISS", "TASK", "r²SCAN"]}, "in_HSE06": {"both_charges_can_be_the_lowest": false, "mass_weighted_distortion_angstrom_root_u": 12.3, "note": "The two charges differ in their bonds, so the distortion and any relaxation energy include that rebonding, which may have a barrier.", "from the edges of Si, eV": {"over_valence": 3.29, "under_conduction": -2.16}, "from the edges of amorphous HfO₂, eV": {"over_valence": 6.13, "under_conduction": -0.57}, "at the fixed atoms of charge −1": {"vertical_level_eV": 0.1, "relaxation_energy_eV": 3.19}, "eV in a cell of twice the area": 3.16}}, {"charges": "0/−2", "eV": {"HSE06": 1.73, "HISS": 2.07, "TASK": 1.39, "r²SCAN": 1.46}, "against Si": {"over the conduction edge": ["HSE06", "HISS", "TASK", "r²SCAN"]}, "in_HSE06": {"both_charges_can_be_the_lowest": true, "mass_weighted_distortion_angstrom_root_u": 20.0, "note": "The two charges differ in their bonds, so the distortion and any relaxation energy include that rebonding, which may have a barrier.", "from the edges of Si, eV": {"over_valence": 1.73, "under_conduction": -0.6}, "from the edges of amorphous HfO₂, eV": {"over_valence": 4.57, "under_conduction": 0.99}, "eV in a cell of twice the area": 1.7}}, {"charges": "−1/−2", "eV": {"HSE06": 0.17, "HISS": 0.44, "TASK": -0.41, "r²SCAN": -0.04}, "against Si": {"in the gap": ["HSE06", "HISS"], "under the valence edge": ["TASK", "r²SCAN"]}, "in_HSE06": {"both_charges_can_be_the_lowest": false, "mass_weighted_distortion_angstrom_root_u": 19.1, "note": "The two charges differ in their bonds, so the distortion and any relaxation energy include that rebonding, which may have a barrier.", "from the edges of Si, eV": {"over_valence": 0.17, "under_conduction": 0.95}, "from the edges of amorphous HfO₂, eV": {"over_valence": 3.01, "under_conduction": 2.54}, "at the fixed atoms of charge −2": {"vertical_level_eV": -0.18, "relaxation_energy_eV": 0.36}, "eV in a cell of twice the area": 0.23}}], "U = E(q+1) + E(q−1) − 2E(q), in eV, by q": {"−1": {"HSE06": -3.11, "HISS": -3.25, "TASK": -3.61, "r²SCAN": -3.0}}, "charge_states": [{"charge": "0", "formation_energy_eV": {"HSE06": -3.67, "HISS": -3.96, "r²SCAN": -3.88}, "in_HSE06": {"net_spin_moment_mu_B": 0, "atoms": [{"atom": "O238", "bonds_angstrom": {"Si6": 1.591, "Hf169": 2.052}, "bond_angles_degrees": [149.8], "iao_charge": -0.85}, {"atom": "Si6", "bonds_angstrom": {"O238": 1.591, "H124": 1.62, "Si13": 2.303, "Si14": 2.37}, "bond_angles_degrees": [86.8, 94.5, 104.3, 109.5, 115.3, 132.8], "iao_charge": 0.83, "iao_charge_in_the_clean_stack": 0.05}, {"atom": "Si7", "bonds_angstrom": {"O125": 1.583, "H124": 1.624, "Si15": 2.302, "Si10": 2.357}, "bond_angles_degrees": [88.5, 94.6, 102.9, 112.5, 116.4, 128.5], "iao_charge": 0.82, "iao_charge_in_the_clean_stack": 0.61}], "new_bonds_angstrom": {"Si6–O238": 1.59, "Si7–H124": 1.62, "Hf169–O238": 2.05}, "broken_bonds_angstrom": {"Si6–Si7": 3.12}, "largest_move_of_a_host_atom_angstrom": {"within 5 Å": 2.51, "beyond": 0.12}, "included_correction_for_periodic_images_eV": -0.05, "near_atoms_angstrom": {"O238": [0.0, 0.0, 0.0], "Si6": [0.32, 0.19, 1.55], "Hf169": [-1.07, -0.93, -1.49], "H124": [-0.67, 1.4, 2.01], "O225": [0.24, -0.47, -2.93], "O158": [-2.12, 0.81, -2.09], "O125": [-1.51, 2.69, 0.03], "O152": [0.13, -2.6, -1.67], "O137": [1.0, 2.18, -2.11], "Si13": [-0.79, -1.42, 2.77], "O123": [-2.43, -2.16, -0.17], "Hf147": [-0.97, 2.71, -1.93], "Si7": [-1.7, 2.58, 1.6], "Si14": [2.04, 1.34, 2.71], "Si5": [-1.93, -2.85, 1.24], "O120": [-4.1, 0.33, -0.05], "O116": [-0.77, -3.96, 0.81], "Si10": [-3.38, 1.43, 2.79], "Si15": [-0.58, 4.22, 2.75]}}, "change of HSE06's formation energy in a cell of twice the area, eV": 0.02, "higher_forms_without_the_electronic_search": {"r²SCAN": [{"eV_higher": 0.62, "net_spin_moment_mu_B": 0, "new_bonds_angstrom": {"Si6–O238": 1.63, "Si14–O238": 1.67, "H124–Hf169": 2.11}, "broken_bonds_angstrom": {"Si6–Si14": 2.91}}, {"eV_higher": 1.57, "net_spin_moment_mu_B": 0, "new_bonds_angstrom": {"Si3–O238": 1.67, "Si6–O238": 1.65, "Si11–Si14": 2.44, "H124–Hf169": 2.06}, "broken_bonds_angstrom": {"Si3–Si11": 3.58, "Si6–Si14": 3.82}}, {"eV_higher": 2.07, "net_spin_moment_mu_B": 0, "new_bonds_angstrom": {"Si1–O238": 1.81, "Si6–O238": 1.6}, "broken_bonds_angstrom": {"Si6–Si7": 4.22}}, {"eV_higher": 2.6, "net_spin_moment_mu_B": 0, "new_bonds_angstrom": {"Si3–O238": 1.6, "Si11–O118": 1.83, "Hf174–O238": 2.11}, "broken_bonds_angstrom": {"Si3–Si11": 3.0, "O158–Hf215": 3.12}}, {"eV_higher": 4.89, "net_spin_moment_mu_B": 0, "new_bonds_angstrom": {"O155–O238": 1.44, "Hf174–O238": 2.04}, "broken_bonds_angstrom": {"O123–Hf211": 3.13, "O155–Hf174": 2.89}}]}}, {"charge": "−1", "formation_energy_eV": {"HSE06": -0.38, "HISS": -0.27, "r²SCAN": -0.93}, "in_HSE06": {"net_spin_moment_mu_B": 1, "atoms": [{"atom": "O238", "bonds_angstrom": {"Si3": 1.689, "Si6": 1.712}, "bond_angles_degrees": [108.6], "iao_charge": -0.92}, {"atom": "Si11", "bonds_angstrom": {"Si4": 2.309, "Si20": 2.315, "Si19": 2.326}, "bond_angles_degrees": [102.5, 109.6, 118.3], "iao_charge": -0.07, "iao_charge_in_the_clean_stack": -0.16}, {"atom": "Si3", "bonds_angstrom": {"O121": 1.608, "O118": 1.642, "O238": 1.689, "Si14": 2.26}, "bond_angles_degrees": [88.3, 105.1, 105.4, 112.1, 116.8, 128.5], "iao_charge": 1.38, "iao_charge_in_the_clean_stack": 1.08}], "new_bonds_angstrom": {"Si3–O238": 1.69, "Si6–O238": 1.71, "H124–Hf169": 2.02}, "broken_bonds_angstrom": {"Si3–Si11": 3.56}, "largest_move_of_a_host_atom_angstrom": {"within 5 Å": 1.21, "beyond": 0.1}, "hirshfeld_spins": {"Si11": 0.51}, "hyperfine_couplings_MHz": [{"atom": "Si11", "isotope": "Si-29", "isotropic": -312.2, "principal_values": [-441.3, -247.9, -247.3]}, {"atom": "Si27", "isotope": "Si-29", "isotropic": -44.2, "principal_values": [-54.1, -40.0, -38.4]}, {"atom": "Si28", "isotope": "Si-29", "isotropic": -38.2, "principal_values": [-47.9, -34.0, -32.8]}, {"atom": "Si4", "isotope": "Si-29", "isotropic": 8.7, "principal_values": [4.3, 9.4, 12.5]}], "localised_orbitals": [{"eV": 0.11, "spin": "up", "filling": 1.0, "share_on_the_near_atoms": 0.64, "largest_shares": {"Si11": 0.18, "Si14": 0.13, "Si6": 0.07, "Si7": 0.03}}], "included_correction_for_periodic_images_eV": 0.04, "near_atoms_angstrom": {"H124": [-0.41, 0.04, 0.05], "Si6": [0.45, 0.43, 1.48], "O238": [1.87, 0.41, 0.52], "Hf169": [-1.17, -0.96, -1.53], "O225": [0.23, -0.45, -2.85], "Si7": [-1.29, 2.19, 1.53], "Si13": [-0.62, -1.34, 2.6], "O125": [-1.4, 2.68, -0.01], "O152": [0.07, -2.6, -1.65], "O158": [-2.17, 0.8, -2.1], "O137": [0.96, 2.2, -2.16], "O123": [-2.46, -2.21, -0.19], "Hf147": [-1.01, 2.72, -1.94], "Si3": [2.93, 1.58, 1.1], "Si5": [-1.88, -2.85, 1.25], "Si14": [1.96, 1.36, 3.13], "O121": [2.82, 2.81, 0.07], "O116": [-0.8, -4.04, 0.76], "O120": [-4.19, 0.34, -0.06], "O118": [4.53, 1.19, 1.14], "Si20": [-4.62, 2.7, 4.1], "Si11": [4.81, 4.03, 2.88], "Si4": [-4.87, -5.39, 1.58], "Si19": [3.37, -5.45, 4.03]}}, "change of HSE06's formation energy in a cell of twice the area, eV": -0.11, "higher_forms_without_the_electronic_search": {"HSE06": [{"eV_higher": 0.13, "net_spin_moment_mu_B": 1, "new_bonds_angstrom": {"Si6–O238": 1.63, "H124–Hf169": 2.1, "Hf174–O238": 2.15}, "broken_bonds_angstrom": {"O123–Hf211": 3.05}}]}}, {"charge": "−2", "formation_energy_eV": {"HSE06": -0.21, "HISS": 0.17, "r²SCAN": -0.97}, "in_HSE06": {"net_spin_moment_mu_B": 0, "atoms": [{"atom": "O238", "bonds_angstrom": {"Si6": 1.677, "Hf174": 1.987}, "bond_angles_degrees": [141.3], "iao_charge": -0.84}, {"atom": "O128", "bonds_angstrom": {"Hf220": 1.931, "Hf136": 1.975}, "bond_angles_degrees": [133.1], "iao_charge": -0.73, "iao_charge_in_the_clean_stack": -0.74}, {"atom": "Hf215", "bonds_angstrom": {"O233": 1.972, "O151": 2.016, "O221": 2.02, "O161": 2.074, "O158": 2.255, "O197": 2.766}, "iao_charge": 1.6, "iao_charge_in_the_clean_stack": 1.61}, {"atom": "O134", "bonds_angstrom": {"Hf179": 1.934, "Hf143": 2.0}, "bond_angles_degrees": [108.6], "iao_charge": -0.74, "iao_charge_in_the_clean_stack": -0.78}, {"atom": "Hf174", "bonds_angstrom": {"O121": 1.983, "O238": 1.987, "O137": 2.031, "O155": 2.127, "O187": 2.147}, "iao_charge": 1.65, "iao_charge_in_the_clean_stack": 1.63}, {"atom": "O196", "bonds_angstrom": {"Hf165": 1.977, "Hf235": 2.028}, "bond_angles_degrees": [103.5], "iao_charge": -0.79, "iao_charge_in_the_clean_stack": -0.79}], "new_bonds_angstrom": {"Si6–O238": 1.68, "H124–Hf169": 1.99, "Hf174–O238": 1.99, "O197–Hf215": 2.77}, "broken_bonds_angstrom": {"O128–Hf215": 2.86, "O134–Hf174": 3.41, "Hf174–O196": 2.95}, "largest_move_of_a_host_atom_angstrom": {"within 5 Å": 1.16, "beyond": 0.49}, "included_correction_for_periodic_images_eV": 0.04, "near_atoms_angstrom": {"H124": [-0.66, 0.05, 0.06], "Si6": [0.49, 0.54, 1.21], "O238": [1.63, 0.49, -0.02], "Hf169": [-1.19, -1.02, -1.54], "Si13": [-0.52, -1.24, 2.51], "O225": [0.19, -0.55, -2.89], "Si7": [-1.29, 2.27, 1.45], "O137": [0.76, 2.05, -2.12], "O158": [-2.19, 0.69, -2.09], "O152": [0.06, -2.66, -1.62], "O125": [-1.63, 2.77, -0.07], "O123": [-2.45, -2.26, -0.18], "Hf174": [2.58, 1.67, -1.3], "Hf147": [-1.17, 2.69, -2.0], "Si5": [-1.82, -2.82, 1.26], "Si14": [2.11, 1.41, 2.77], "O120": [-4.1, 0.23, -0.02], "O116": [-0.76, -4.02, 0.8], "O121": [3.03, 3.01, 0.09], "O187": [2.75, 1.09, -3.36], "O151": [-0.99, 1.96, -3.97], "O155": [4.47, 0.76, -1.65], "Hf143": [-4.43, 1.43, -1.6], "O197": [-3.16, 2.89, -2.52], "Hf215": [-2.63, 0.83, -4.29], "O221": [-1.84, -0.77, -5.24], "O161": [-4.49, 0.49, -3.44], "O196": [2.93, 3.78, -3.33], "O134": [-5.27, 3.22, -1.33], "O128": [-0.78, 1.13, -6.46], "Hf235": [3.59, 2.65, -4.88], "Hf220": [-0.2, -0.68, -6.75], "Hf179": [-4.52, 4.45, -2.63], "O233": [-3.2, 2.08, -5.71], "Hf165": [2.51, -5.37, -4.17], "Hf136": [-1.85, 2.39, -7.54]}}, "change of HSE06's formation energy in a cell of twice the area, eV": -0.05, "higher_forms_without_the_electronic_search": {"r²SCAN": [{"eV_higher": 0.64, "net_spin_moment_mu_B": 0, "new_bonds_angstrom": {"Si6–Hf169": 3.16, "Si6–O238": 1.62, "Si7–H124": 1.52, "Hf174–O238": 2.08}, "broken_bonds_angstrom": {"Si6–Si7": 3.42, "Si6–Si13": 2.9, "Si6–H124": 2.13}}, {"eV_higher": 0.77, "net_spin_moment_mu_B": 0, "new_bonds_angstrom": {"Si3–O238": 1.71, "Si6–O238": 1.71, "H124–Hf169": 1.99}, "broken_bonds_angstrom": {"Si3–Si11": 3.24}}]}}], "to_add_to_HSE06's_formation_energies_eV": {"with O from amorphous HfO₂ that is in equilibrium with the element Hf": 5.2}, "charges_tried_and_not_held": {"HSE06": {"+1": "a hole lay in the stack's own filled states, wholly or in part"}, "r²SCAN": {"+2": "a hole lay in the stack's own filled states, wholly or in part", "+1": "a hole lay in the stack's own filled states, wholly or in part"}}, "agreement_of_the_functionals": {"formation_energies_of_one_sign": "2 of 3"}, "run_times": ["r²SCAN relaxation in our DFT code, 22 runs (237 to 238 atoms): 120 to 1,083 s each on 16 vCPUs (AMD EPYC, AMD EPYC 9755, Intel Xeon, Intel Xeon 6975P-C).", "search of the defect's forms with the learned potential PET-MAD, 2 runs (238 atoms): 758 to 993 s each on 16 vCPUs (Intel Xeon).", "r²SCAN single point with a search for lower states in our DFT code, 4 runs (237 to 238 atoms): 243 to 573 s each on 16 vCPUs (AMD EPYC, Intel Xeon).", "r²SCAN rough single points on the proposed forms in our DFT code, 5 runs (238 atoms): 70 to 264 s each on 16 vCPUs (AMD EPYC, AMD EPYC 9755, Intel Xeon).", "relaxations with a learned potential, and not DFT, 5 runs (238 atoms): 8 to 18 s each on one shared H100.", "HSE06 relaxation in our DFT code, 3 runs (237 to 238 atoms): 712 to 1,355 s each on 16 vCPUs (AMD EPYC, Intel Xeon).", "HSE06 single point with a search for lower states in our DFT code, 6 runs (237 to 238 atoms): 1,155 to 3,179 s each on 32 vCPUs (AMD EPYC, Intel Xeon).", "HSE06 relaxation in our DFT code, 4 runs (238 atoms): 879 to 1,521 s each on 32 vCPUs (AMD EPYC, Intel Xeon).", "HISS single point with a search for lower states in our DFT code, 4 runs (237 to 238 atoms): 1,365 to 2,644 s each on 32 vCPUs (AMD EPYC, Intel Xeon).", "TASK single point with a search for lower states in our DFT code, 4 runs (237 to 238 atoms): 240 to 403 s each on 16 vCPUs (AMD EPYC, Intel Xeon, Intel Xeon 6975P-C).", "HSE06 relaxation in our DFT code (474 atoms): 61 s on one H200.", "HSE06 relaxation in our DFT code, 3 runs (475 atoms): 63 to 109 s each on one H100."]}